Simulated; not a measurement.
{"formula": "ScHfNi2Ga4", "space_group": "Amm2", "property": "plasma frequency and Fermi velocity", "method": {"name": "r²SCAN", "program": "The DFT code and BoltzTraP2 26.3.1", "known_error": "In our tests on 28 metals, its plasma frequencies missed the measured ones by 13% in the median and were mostly too high, most of all in the magnets Fe and FeSn, at 1.7 and 2.6 times the measured."}, "notes": ["BoltzTraP2 interpolated the bands from 308 irreducible k-points. The sums over the Fermi surface are at 300 K, without spin–orbit coupling. The plasma frequency is Drude's, unscreened. All electrons are taken to have one mean free path λ, which isn't calculated. Correlations that make electrons heavier are left out."], "structure": {"cell": {"a": 6.32, "b": 4.033, "c": 9.469}, "sites": [["Sc", "2a", 0, 0, 0], ["Hf", "2b", 0.5, 0, 0.1517], ["Ni", "2a", 0, 0, 0.2808], ["Ni", "2b", 0.5, 0, 0.8706], ["Ga", "4c", 0.201, 0, 0.7109], ["Ga", "4c", 0.2994, 0, 0.4401]], "relaxed_in": "r²SCAN", "starting_structure": "a calculated one from the Open Quantum Materials Database"}, "values": {"plasma_frequency_eV": 3.55, "rms_fermi_velocity_1e5_m_per_s": 5.56, "resistivity_times_mean_free_path_1e-16_ohm_m2": 23.8, "lowest_plasma_frequency_eV": 2.11, "highest_plasma_frequency_eV": 4.14, "resistivity_times_mean_free_path_along_best_axis_1e-16_ohm_m2": 17.5, "resistivity_times_mean_free_path_along_worst_axis_1e-16_ohm_m2": 54.4}, "ground_state": {"method": "r²SCAN", "program": "dft", "energy_above_hull_meV_per_atom": 0, "magnetic_order": "none"}, "notes_on_the_results": {"notes": ["The plasma frequency is 4.14 eV along b, 4.02 along c and 2.11 along a, with a root mean square of 3.55. On their own k-mesh, these sums have 0.24 states per eV and atom at the Fermi level.", "The resistivity times λ is 17.5 × 10⁻¹⁶ Ω m² along b, 19.9 along c and 54.4 along a, with a harmonic mean of 23.8."]}, "run_times": {"this_property": ["r²SCAN single point with band energies (8 atoms, 432 k-points, bands at 120 k-points): 39 s on 4 vCPUs (AMD EPYC).", "r²SCAN single point with band energies, 2 runs (8 atoms, 432 k-points): 10 s (bands at 308 k-points) and 18 s (bands at 320 k-points) on 16 vCPUs (AMD EPYC).", "BoltzTraP2, band interpolation and Boltzmann transport, 2 runs (8 atoms, 5 bands): 6 s (120 irreducible k-points) and 7 s (308 irreducible k-points) on 4 vCPUs (AMD EPYC).", "Together these used 11 vCPU-minutes."]}}